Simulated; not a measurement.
{"formula": "Ni9Ge2Si", "space_group": "P4/mmm", "property": "optical response and colour of a metal", "method": {"name": "r²SCAN", "program": "dft", "known_error": "In our tests on 21 metals, its reflectance near 633 nm missed the measured one by 4 percentage points in the median, but by 19 to 28 in copper, TiN and AuAl₂, and in an earlier test by 38 in VN."}, "notes": ["The spectrum is that of independent particles, without local fields or spin–orbit coupling. The free electrons' damping isn't calculated, but taken as 0.1 eV. The transitions between bands are smeared by 0.1 eV, and their lifetimes, which would smooth peaks and dips, are left out.", "A reflectance is a flat surface's at normal incidence, and the colour is that of its mirror reflection in daylight. They and ε are means over polarisations. The film is free-standing and has that mean ε, and the sunlight is AM1.5G. The sphere is far smaller than the wavelength, and a value for a range is a mean over photon energy.", "These are the figures of the magnetic order that is given, and can change much with that order. The plasma energy and colour can be far off if the moments are false.", "The lowest plasmon is taken as the first energy at which ε₁ rises through zero with an ε₂ under 2, or under 5 if that zero is sharp. The strongest peak of energy loss can lie far higher. Over 8 eV ε₁ often grazes zero, so the plasmon can be many eV wide, and another zero could have counted. Its energy hasn't been tested against measurement."], "caution": "The crystal's structure or ground state is in some doubt; see the notes after the results.", "values": {"unscreened_plasma_energy_of_free_electrons_eV": 1.94, "least_unscreened_plasma_energy_over_polarisations_eV": 1.83, "polarisation_of_plasmon_and_onset": "none, as they are those of the mean ε", "lowest_plasmon_eV": 19.06, "interband_onset_eV": null, "reflectance_percent": {"450 nm": 60, "550 nm": 69, "633 nm": 71, "650 nm": 71}, "permittivity_at_633_nm": {"ε1": -16, "ε2": 31}, "interband_ε2": {"0.5 eV": 22, "0.75 eV": 38, "1 eV": 67, "1.25 eV": 83, "1.5 eV": 56, "2 eV": 29, "3 eV": 9.3, "5 eV": 8.1}, "plasmonic_quality_−ε1/ε2_at_633_nm": 0.51, "colour_CIELAB": {"L*": 86, "a*": -1, "b*": 7, "C*": 7}, "sunlight_absorbed_by_an_opaque_piece_percent": 33, "daylight_through_a_10_nm_film_percent": 18, "width_of_hyperbolic_range_eV": 0.0, "absorption_of_a_small_sphere_in_water_um2_per_um3": {"400 to 700 nm": 17, "700 to 1350 nm": 2.2}, "mean_interband_ε2_from_800_to_2500_nm": 57}, "structure": {"cell": {"a": 3.51, "c": 10.531}, "sites": [["Ni", "1a", 0, 0, 0], ["Ni", "2e", 0, 0.5, 0.5], ["Ni", "2g", 0, 0, 0.331], ["Ni", "4i", 0, 0.5, 0.161], ["Ge", "2h", 0.5, 0.5, 0.3312], ["Si", "1c", 0.5, 0.5, 0]], "relaxed_in": "r²SCAN", "starting_structure": "a calculated one from the Alexandria database"}, "ground_state": {"method": "r²SCAN", "program": "dft", "energy_above_hull_meV_per_atom": 0, "magnetic_order": "ferromagnetic", "kind_of_order_is_decided_in_this_method": false}, "notes_on_the_results": {"notes": ["The free electrons' plasma energy is 1.94 eV (2.0 across c and 1.8 along c). The mean ε₁ first rises through zero at 0.23 eV, but with an ε₂ of 46 that is too damped to count as a plasmon. The lowest zero that is sharp, or has little loss, is the plasmon at 19.06 eV.", "Up to 8 eV, the mean ε₂ of the transitions between bands has local peaks of 89 at 1.2 eV and 9.7 at 4.5 eV. It is already over 1 at 0.3 eV, the lowest energy that is looked at, so no onset is given. A clear window, in which it stays under 1 just above the plasmon, is looked for only where the plasmon lies under 5 eV.", "Between 0.5 and 5 eV, a small sphere of it in water absorbs with its most prominent peak at 3.68 eV, where its cross-section for each volume is 47 μm² per μm³ and ε is −0.89 + 7.4i. The sphere's plasmon needs ε₁ near −3.5 and a small ε₂.", "The remaining notes are on the crystal's structure and ground state.", "The magnetic order is undecided, since no order with opposed spins was tried. DFT often gives a metal weak moments that the real one lacks, so this one's may not be real."]}, "run_times": {"this_property": ["r²SCAN single point with independent-particle optics (12 atoms, 726 k-points, 363-point k-mesh for the optics, 190 bands, k·p interpolation between the k-points, spin-polarised): 1.7 min on 16 vCPUs (AMD EPYC)."]}}